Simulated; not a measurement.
{"material": "amorphous Al₇₅Mg₂₅ oxide", "family": "silicate glasses and oxynitrides", "design": {"base": "Al", "second": "Mg", "second_percent": 25, "third": null, "third_percent": 0, "fourth": null, "fourth_percent": 0, "nitrogen": 0}, "nominal_atomic_percent": {"Al": 31.58, "Mg": 10.53, "O": 57.89}, "method": "The learned potential PET-MAD-S 1.6 cooled 6 melts of about 101 atoms (starting temperature 3100 to 3400 K) at 69 to 76 K/ps, with its pressure corrected to DFT's, to 45% of their starting temperature, and then to 300 K in a few ps. r²SCAN+rVV10 then relaxed each glass's atoms and volume at 0 K. Springs kept the hot anions from pairing. So fast a quench leaves more disorder than a real glass has, and the composition may really crystallise or unmix. VASP then calculated the cells in r²SCAN+rVV10 at one k-point, without spin. A cell counts as relaxed if no force is over 0.15 eV/Å. A learned potential proposes how the ions follow a strain or a field, and directions in which it slides are pinned. That can leave one cell's modulus a fifth too high. The moduli are Voigt's averages, an upper bound. Neighbours are counted within 1.32 times the cation's usual distance to its three nearest anions, and their means are over the cations. The mean bond length averages each kind of bond's median. The formation energy is from the elements' crystals and molecules, whose runs had their own cutoff and k-meshes, with no correction. The electrons' responses are plain r²SCAN's. The spectrum is of independent electrons on a finer mesh, with the empty bands raised by HSE06's shift. Tauc's line is fitted where α is 30,000 to 200,000 per cm, and no gap is given where it ends well below the cells' lowest transitions. The index is at 633 nm, from ε∞ in a finite field, with that spectrum's dispersion.", "check_against_measurements": {"summary": "Against measurements on dense films and bulk glasses of oxides and oxynitrides, this method's mean error, and its root-mean-square error in a change, were: density 1% low and 5% (45 cases); Young's modulus 18% low and 21% (29 cases); index 1% high and 3% (34 cases); dielectric constant κ 3% low and 37% (76 cases); Tauc gap 13% low and 23% (31 cases, and 1 with no value). Over amorphous materials of all sorts, they were 1% high and 2% for 50 bond lengths, and 1% high and 13% for 53 coordination numbers. No formation energy or thermal conductivity was compared.", "properties": {"density": {"bar": "met", "least_change_taken_as_resolved": "12%"}, "Young's modulus": {"bar": "missed, with an error in a change of 21% (23% among films), against a bar of 11% and 64% for predicting no change", "least_change_taken_as_resolved": "26%"}, "refractive index": {"bar": "missed, with an error in a change of 4.1% among films, against a bar of 3.5% and 19% for predicting no change", "least_change_taken_as_resolved": "7%"}, "dielectric constant κ": {"bar": "missed, with an error in a change of 37% (45% among films), against a bar of 15% and 90% for predicting no change", "least_change_taken_as_resolved": "45%"}, "Tauc gap": {"bar": "missed, with an error in a change of 23%, against a bar of 9% and 39% for predicting no change", "least_change_taken_as_resolved": "26%"}, "mean bond length": {"bar": "missed, with an error in a change of 2.7% among films, against a bar of 2% and 22% for predicting no change", "least_change_taken_as_resolved": "4%"}, "mean coordination number": {"bar": "missed, with an error in a change of 13% (15% among films), against a bar of 10% and 69% for predicting no change", "least_change_taken_as_resolved": "17%"}}}, "density_g_per_cm3": {"mean": 3.019, "standard_error": 0.036, "cells": 6}, "youngs_modulus_gpa": {"mean": 137.721, "standard_error": 8.011, "cells": 6}, "refractive_index": {"mean": 1.657, "standard_error": 0.008, "cells": 4}, "static_dielectric_constant": {"mean": 8.203, "standard_error": 0.345, "cells": 4}, "tauc_gap_ev": {"mean": 5.238, "standard_error": 0.046, "cells": 4}, "mean_coordination": {"mean": 4.512, "standard_error": 0.065, "cells": 6}, "mean_bond_length_angstrom": {"mean": 1.854, "standard_error": 0.005, "cells": 6}, "formation_energy_ev_per_atom": {"mean": -3.163, "standard_error": 0.005, "cells": 6}, "reuss_lower_bound_on_youngs_modulus_gpa": 129.78, "neighbours": {"Al": {"O": {"number": 4.406, "median_distance_angstrom": 1.788}}, "Mg": {"O": {"number": 4.828, "median_distance_angstrom": 2.033}}, "O": {"Al": {"number": 2.403, "median_distance_angstrom": 1.788}, "Mg": {"number": 0.878, "median_distance_angstrom": 2.033}}}, "spectrum": {"note": "Near and below the gap it includes the defect states that so fast a quench leaves.", "photon_energy_ev": [4.2, 4.7, 5.2, 5.7, 6.2, 6.7, 7.2, 7.7, 8.2], "epsilon_2": [0.0, 0.0, 0.006, 0.048, 0.166, 0.336, 0.55, 0.758, 0.918]}, "notes_on_the_results": {"remarks": ["HSE06's highest filled and lowest empty levels at Γ, which may be a defect's, lie 4.94, 5.18, 5.25, 5.38 eV apart in the cells. It puts the six levels on each side of the gap 1.11 eV further apart, on average, than r²SCAN does.", "Tauc's line is fitted to the cells' mean r²SCAN spectrum of independent electrons, raised by that much, where α is 30,000 to 200,000 cm⁻¹. α first reaches 10,000 cm⁻¹ at 5.80 eV and 100,000 cm⁻¹ at 7.15 eV.", "The cells' own indices are 1.657, 1.653, 1.640, 1.679, and those cells' mean density is 3.028 g/cm³."]}, "run_times": ["melt and quench on the learned potential PET-MAD-S 1.6 (with VASP's single points, to correct its pressure), 6 runs (100 to 102 atoms): 4,339 to 8,632 s each on 4 vCPUs (AMD EPYC).", "r²SCAN+rVV10 relaxation in VASP, 6 runs (100 to 102 atoms): 225 to 663 s each on 16 vCPUs (AMD EPYC, Intel Xeon).", "r²SCAN response to a field in VASP, 4 runs (100 to 102 atoms): 568 to 1,089 s each on 16 vCPUs (AMD EPYC, Intel Xeon).", "r²SCAN+rVV10 force constants in VASP, 4 runs (100 to 102 atoms): 424 to 733 s each on 16 vCPUs (AMD EPYC).", "r²SCAN+rVV10 elastic constants in VASP, 6 runs (100 to 102 atoms): 633 to 1,217 s each on 16 vCPUs (AMD EPYC, Intel Xeon).", "HSE06 levels in VASP, 4 runs (100 to 102 atoms): 80 to 190 s each on 16 vCPUs (AMD EPYC, Intel Xeon).", "r²SCAN optical spectrum in VASP, 4 runs (100 to 102 atoms): 247 to 512 s each on 16 vCPUs (AMD EPYC, Intel Xeon)."]}